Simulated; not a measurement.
{"formula": "Ba2ScGaSe5", "space_group": "Cmc2_1", "property": "spin–orbit splittings at the band edges", "method": {"name": "r²SCAN with spin–orbit coupling", "program": "dft", "known_error": "In our tests on 11 semiconductors with no atom heavier than tellurium, r²SCAN's split-off energies were typically 5% under the measured ones (in Carrier and Wei, arXiv:cond-mat/0403409), while its gaps are usually too narrow, and its spin splittings have had only one test against measurement (Sakano et al., arXiv:1205.3005)."}, "notes": ["The bands, and so the gap, were made self-consistent with spin–orbit coupling, with no atom moved.", "The remaining notes are on the crystal's structure and ground state.", "The gap in r²SCAN+rVV10 is typically 20 to 30% too narrow, by our tests."], "caution": "Some of these results are doubtful; see the notes after them.", "values": {"r²SCAN_gap_without_the_coupling_eV": 1.59, "r²SCAN_gap_with_the_coupling_eV": 1.48, "valence_top_at": "Γ", "conduction_bottom_at": "Γ", "valence_spin_splitting_meV": 0, "valence_spin_splitting_coefficient_α_eV_Å": "under 0.05", "conduction_spin_splitting_meV": 0, "conduction_spin_splitting_coefficient_α_eV_Å": 0.18}, "structure": {"cell": {"a": 4.107, "b": 18.608, "c": 13.159}, "sites": [["Ba", "4a", 0, 0.1216, 0], ["Ba", "4a", 0, 0.131, 0.3673], ["Sc", "4a", 0, 0.2073, 0.6631], ["Ga", "4a", 0, 0.4395, 0.2556], ["Se", "4a", 0, 0.05, 0.6501], ["Se", "4a", 0, 0.296, 0.0307], ["Se", "4a", 0, 0.3122, 0.3079], ["Se", "4a", 0, 0.3459, 0.6813], ["Se", "4a", 0, 0.5008, 0.4118]], "relaxed_in": "r²SCAN+rVV10", "starting_structure": "a calculated one from the Alexandria database"}, "ground_state": {"method": "r²SCAN+rVV10", "program": "dft", "energy_above_hull_meV_per_atom": 4, "magnetic_order": "none"}, "notes_on_the_results": {"notes": ["Without the coupling, the valence edge at Γ has three levels within 106 meV. With it, the second pair of levels there lies 68 meV lower than the first, and the third 305 meV lower. The closest fit to one threefold level has a split-off energy of 260 meV. That doesn't count as a value, since without the coupling another level lies only 146 meV beyond them, and may be among those pairs.", "Without the coupling, the conduction edge isn't a threefold level that lies clear of the other bands, so it gets no split-off energy.", "Spins at the valence edge: the band's two branches lie within 1 meV of each other. Near Γ they have no splitting that is linear in k, or one with a coefficient under 0.05 eV Å. The fit gives about 0.048, which is too small to be resolved here.", "Spins at the conduction edge: the band's two branches lie within 1 meV of each other. Near Γ they part by 2αk, with a linear coefficient α of 0.18 eV Å along [1 0 0], 0.06 along [0 1 0], and next to nothing at right angles to both. The spins mix Rashba's pattern with Dresselhaus's. Their component along any one axis makes up at most 88% of their squared length, with each direction of k weighted by its splitting squared. Rashba's pattern makes up 82% of the spins' squared length, with the same weights."]}, "run_times": {"this_property": ["r²SCAN single point, 2 runs (18 atoms): 24 s (20 k-points) and 60 s (80 k-points) on 4 vCPUs (AMD EPYC).", "r²SCAN single point with band energies (18 atoms, 20 k-points, bands at 48 k-points): 23 s on 16 vCPUs (AMD EPYC).", "r²SCAN single point with band energies (18 atoms, 20 k-points, bands at 4 k-points): 27 s on 4 vCPUs (AMD EPYC).", "r²SCAN+SOC single point with band energies (18 atoms, 20 k-points, with a search for the band edges over many further k-points): 2.8 min on 16 vCPUs (AMD EPYC).", "Together these used 58 vCPU-minutes."]}}